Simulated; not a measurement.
{"formula": "SrYCuTe3", "space_group": "Cmcm", "property": "Seebeck coefficient against doping and temperature", "of": {"carriers": "electrons"}, "method": {"name": "Boltzmann equation at a constant relaxation time, on r²SCAN's bands with spin–orbit coupling and without rVV10", "program": "The DFT code and BoltzTraP2 26.3.1", "known_error": "In our tests on 18 doped crystals with gaps under 1 eV in r²SCAN, it missed 76 measured coefficients by 24 μV/K in the median, and nine in ten by under 100. Our checks add no k-points between the lines that a note describes, so a value can occasionally be off by several times what they show, above all where many bands cross near an edge, as in a supercell."}, "notes": ["Each mass is that of one parabolic band with as many electrons and the same conductivity or Seebeck coefficient. Those are of the electrons alone, and count the undoped crystal's own among them.", "The values without an axis are for grains of all orientations side by side.", "While one sign of carrier conducts, the coefficient depends on how the relaxation time changes with energy, and not on its length. The second set of values has scattering in proportion to the density of states, which in doped crystals missed measurements by more, nearly always falling short, and sometimes had the wrong sign.", "The highest power factor is sought among the dopings of 10¹⁷ to 10²¹ per cm³ that give the coefficient the carriers' own sign, and leave the Fermi level within 0.5 eV of the gap.", "Doping only moves the Fermi level in the static crystal's bands, which is crude at 10²¹ per cm³. Phonon drag and polarons are left out, and whether the crystal can be so doped or so heated isn't calculated.", "The remaining notes are on the crystal's structure and ground state.", "r²SCAN+rVV10 puts Cu's and Ag's filled d levels too high, so such a compound's gap is typically 0.6 to 1.1 eV too narrow, and can close.", "With spin–orbit coupling a gap in r²SCAN+rVV10 is usually too narrow, so it needn't be nearer the real one than the gap without."], "caution": "Some of these results are doubtful; see the notes after them.", "values": {"net_doping_per_cm3": [1e+18, 1e+19, 1e+20, 1e+21], "seebeck_coefficient_microvolt_per_K": {"300 K": [-438, -244, -85, -25], "600 K": [-522, -330, -149, -47], "900 K": [-240, -374, -197, -67]}, "seebeck_coefficient_with_scattering_by_density_of_states_microvolt_per_K": {"300 K": [-396, -205, -56, -8], "600 K": [-473, -283, -105, -17], "900 K": [-214, -320, -142, -28]}, "seebeck_coefficient_by_axis_microvolt_per_K": {"a": {"300 K": [-437, -243, -85, -31], "600 K": [-524, -332, -152, -57], "900 K": [-327, -383, -204, -77]}, "b": {"300 K": [-447, -253, -89, -6], "600 K": [-527, -334, -148, -17], "900 K": [-244, -368, -185, -31]}, "c": {"300 K": [-434, -240, -80, -17], "600 K": [-507, -321, -139, -30], "900 K": [-14, -348, -182, -46]}}, "conductivity_over_relaxation_time_1e18_per_ohm_m_s": {"300 K": [0.051, 0.51, 5.0, 37], "600 K": [0.05, 0.49, 4.8, 37], "900 K": [0.1, 0.48, 4.6, 36]}, "conductivity_over_relaxation_time_by_axis_1e18_per_ohm_m_s": {"a": {"300 K": [0.094, 0.93, 9.0, 80], "600 K": [0.091, 0.91, 8.8, 79], "900 K": [0.17, 0.89, 8.6, 78]}, "b": {"300 K": [0.03, 0.3, 3.2, 17], "600 K": [0.031, 0.31, 3.1, 16], "900 K": [0.062, 0.3, 2.9, 16]}, "c": {"300 K": [0.028, 0.28, 2.6, 15], "600 K": [0.027, 0.26, 2.4, 14], "900 K": [0.069, 0.24, 2.2, 14]}}, "undoped_seebeck_coefficient_microvolt_per_K": {"300 K": 114, "600 K": 3, "900 K": -19}, "undoped_seebeck_coefficient_with_scattering_by_density_of_states_microvolt_per_K": {"300 K": 423, "600 K": 71, "900 K": -26}, "undoped_seebeck_coefficient_by_axis_microvolt_per_K": {"a": {"300 K": -92, "600 K": -142, "900 K": -142}, "b": {"300 K": -85, "600 K": -48, "900 K": -26}, "c": {"300 K": 573, "600 K": 297, "900 K": 218}}, "undoped_conductivity_over_relaxation_time_1e18_per_ohm_m_s": {"300 K": 3.4e-06, "600 K": 0.0056, "900 K": 0.089}, "undoped_conductivity_over_relaxation_time_by_axis_1e18_per_ohm_m_s": {"a": {"300 K": 5.3e-06, "600 K": 0.0087, "900 K": 0.14}, "b": {"300 K": 1.7e-06, "600 K": 0.0032, "900 K": 0.054}, "c": {"300 K": 3.1e-06, "600 K": 0.0049, "900 K": 0.073}}, "undoped_carriers_of_each_sign_per_cm3": {"300 K": 30000000000000.0, "600 K": 5.6e+16, "900 K": 9.8e+17}, "fermi_level_above_the_conduction_band_bottom_eV": {"300 K": [-0.07, 0.0, 0.11, 0.46], "600 K": [-0.19, -0.06, 0.09, 0.46], "900 K": [-0.3, -0.15, 0.06, 0.44]}, "conductivity_mass_in_electron_masses": {"300 K": [0.56, 0.56, 0.57, 0.76], "600 K": [0.57, 0.57, 0.59, 0.77], "900 K": [0.6, 0.6, 0.62, 0.79]}, "seebeck_mass_in_electron_masses": {"300 K": [0.65, 0.65, 0.64, 0.83], "600 K": [0.65, 0.65, 0.65, 0.8], "900 K": [0.66, 0.66, 0.67, 0.76]}, "highest_power_factor_over_relaxation_time_1e10_W_per_m_K2_s": {"300 K": 3.9, "600 K": 11, "900 K": 20}, "doping_at_that_power_factor_per_cm3": {"300 K": 4e+19, "600 K": 1e+20, "900 K": 3e+20}, "seebeck_coefficient_at_that_power_factor_microvolt_per_K": {"300 K": -137, "600 K": -134, "900 K": -130}, "gap_of_these_bands_eV": 0.66}, "structure": {"cell": {"a": 4.326, "b": 14.418, "c": 11.304}, "sites": [["Sr", "4c", 0, 0.2458, 0.25], ["Y", "4a", 0, 0, 0], ["Cu", "4c", 0, 0.5297, 0.25], ["Te", "4c", 0, 0.9214, 0.25], ["Te", "8f", 0, 0.3587, 0.5659]], "relaxed_in": "r²SCAN+rVV10", "starting_structure": "a calculated one, made by putting other elements into a structure from the Materials Project or the Crystallography Open Database and relaxing it with the learned potential PET-OMat"}, "ground_state": {"method": "r²SCAN+rVV10", "program": "dft", "energy_above_hull_meV_per_atom": 0, "magnetic_order": "none"}, "notes_on_the_results": {"notes": ["The undoped crystal's own electrons and holes change the coefficient by 10 μV/K or more up to 10¹⁹ per cm³ at 900 K, and the second set's often at heavier doping and lower temperature too. Those values hang on the gap, and on giving electrons and holes the same relaxation time. r²SCAN usually makes a gap too narrow. HSE06 gives these bands a gap of 0.97 eV.", "The bands have a gap of 0.66 eV, against a gap of 0.87 eV without spin–orbit coupling.", "Within 0.3 eV of their bottom, the conduction bands have minima at the zone-boundary point k = (0, 1, 0) (one valley). Here k is in the reciprocal axes of the conventional cell. Valleys with a barrier of under 15 meV between them count as one. Where two bands cross, the interpolation can make the crossing look like a valley.", "The sums count the calculated bands' states within 1.2 eV of the band edges, with BoltzTraP2's limit on the Fermi function's argument (fd._FD_XMAX) set to 60. For the second set, our script finds the mean squared velocity at each energy in bins of 0.005 meV, on up to eight randomly shifted k-meshes.", "BoltzTraP2 interpolated the bands from 228 k-points that symmetry leaves distinct, and misses further points near the edges by about 1 meV. The crystal's lattice planes lie up to 11.3 Å apart, so each k-point near a band edge was put on a line of 12 across the zone, at right angles to those planes. As a check, the sums were repeated with lines of half as many, and with a Fourier series that is smoother from one line to the next, each time with other random shifts. That changes the given tables of Seebeck coefficients and conductivities by 4% or less, with a coefficient's size taken as at least 86 μV/K and at most 500.", "The undoped values hang on the gap, and the coefficient above all on the assumption that electrons and holes have the same relaxation time. At 300 and 600 K they hold only for a perfect crystal, since a real one's defects can outnumber so few carriers."]}, "run_times": {"this_property": ["r²SCAN single point, 2 runs (12 atoms): 12 s (24 k-points) and 20 s (120 k-points) on 4 vCPUs (AMD EPYC).", "r²SCAN single point with band energies (12 atoms, 80 k-points, bands at 99 k-points): 16 s on 16 vCPUs (Intel Xeon).", "r²SCAN single point with band energies (12 atoms, 80 k-points, bands at 8 k-points): 24 s on 4 vCPUs (AMD EPYC).", "r²SCAN+SOC single point with band energies, 3 runs (12 atoms, 81 k-points): from 26 s (bands at 28 k-points) to 51 s (bands at 46 k-points) on 16 vCPUs (AMD EPYC), summing to 1.9 min.", "r²SCAN+SOC single point with band energies (12 atoms, 81 k-points, bands at 122 k-points): 2.5 min on 16 vCPUs (Intel Xeon).", "BoltzTraP2, band interpolation and Boltzmann transport, 3 runs (12 atoms, 8 bands): from 5 s (228 irreducible k-points) to 7 s (184 irreducible k-points) on 4 vCPUs (AMD EPYC), summing to 18 s.", "BoltzTraP2, band interpolation and search for valleys (12 atoms, 8 bands, 112 irreducible k-points): 2 s on 4 vCPUs (Intel Xeon).", "Together these used 81 vCPU-minutes."]}}